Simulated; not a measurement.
{"formula": "V3Zn4", "space_group": "P6_3/m", "property": "a calculation that gave no result", "of": {"calculation": "magnetocrystalline anisotropy", "settings": {"functional": "r2SCAN", "self-consistent": false}}, "method": {"name": "magnetocrystalline anisotropy, for the crystal as relaxed in r²SCAN", "program": "dft"}, "notes": ["The remaining notes are on the crystal's structure and ground state.", "r²SCAN's large moments on V made several metals' volumes over 5% too large in our tests."], "caution": "The crystal's structure or ground state is in some doubt; see the notes after the results.", "structure": {"cell": {"a": 7.161, "c": 4.406}, "sites": [["V", "6h", 0.4744, 0.1038, 0.25], ["Zn", "2c", "1/3", "2/3", 0.25], ["Zn", "6h", 0.0502, 0.81, 0.25]], "relaxed_in": "r²SCAN", "starting_structure": "a calculated one from the Open Quantum Materials Database"}, "ground_state": {"method": "r²SCAN", "program": "dft", "energy_above_hull_meV_per_atom": 85, "magnetic_order": "antiferromagnetic"}, "notes_on_the_results": {"notes": ["The anisotropy is not settled, since the spins' response to spin–orbit coupling comes out unstable. An unstable response may be the method's fault, or the calculated collinear order may be no minimum.", "The remaining notes are on the crystal's structure and ground state.", "Another structure of this formula, one from OQMD in space group P2_1/m, lies 16 meV per atom below the crystal.", "Only some starts reach its moments, and DFT often gives such a metal moments that the real one lacks, so this one's may not be real.", "A non-collinear magnetic order, of which none was calculated, is likely to be lower.", "In its magnetic order, a distortion strains the crystal by up to 0.8% and shifts atoms by up to 0.05 Å, which is averaged out in the structure that is given."]}, "run_times": {"this_calculation": ["r²SCAN single point with force-theorem magnetic anisotropy, stopped by an error, 3 runs (14 atoms, 243 k-points, spin-polarised): 85 s to 10 min each on 16 vCPUs, summing to 16 min."]}}